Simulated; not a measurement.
{"formula": "Zr4ZnP", "space_group": "P4/mcc", "property": "Bader charges", "method": {"name": "r²SCAN, with Bader's analysis of the density", "program": "our DFT code", "known_error": "In our tests on over 100 crystals, our DFT code's and VASP's mean charges of an element differed by 0.01 e in the median, and by about 0.3 e at most, in perchlorates, where our DFT code's match a calculation with all the electrons."}, "notes": ["A Bader charge is not an oxidation state: in a salt it's usually smaller, and in an alloy it also counts how the atoms share the space.", "Our own script averages the atoms' charges, and gives any maximum of the density on a bond between two like atoms of a non-metal or metalloid to those atoms.", "Electrons between the atoms, as in an electride, count as an atom's unless the density has a maximum there."], "values": {"mean_charges_e": {"Zr": 0.74, "Zn": -1.31, "P": -1.65}, "mean_basin_volumes_Å3": {"Zr": 18.7, "Zn": 20.3, "P": 20.3}}, "structure": {"cell": {"a": 6.525, "c": 5.427}, "sites": [["Zr", "8m", 0.1626, 0.3514, 0], ["Zn", "2a", 0, 0, 0.25], ["P", "2c", 0.5, 0.5, 0.25]], "relaxed_in": "r²SCAN", "starting_structure": "a calculated one from the Alexandria database"}, "ground_state": {"method": "r²SCAN", "program": "our DFT code", "energy_above_hull_meV_per_atom": 53, "magnetic_order": "none"}, "run_times": {"this_property": ["Our DFT code, r²SCAN single point with Bader charges (12 atoms, 384 k-points): 38 s on 4 vCPUs (AMD EPYC)."]}}